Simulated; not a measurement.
{"formula": "PdIr2S4", "space_group": "Pnma", "property": "relaxed structure and formation energy", "method": {"name": "r²SCAN", "program": "dft", "known_error": "On compounds other than oxides and halides in our tests, it missed measured formation enthalpies by 0.06 eV per atom and volumes by 1.6% on average. Its competing phases and elements may have used any of our builds. Put on one zero, their energies agreed within 0.13 meV per atom in nine of ten, but about one magnetic run in fifty ended in another state."}, "notes": ["A learned potential took the relaxation's first steps, and DFT finished it. No distortion of lower symmetry was looked for, except any that an order of spins or orbitals brings, so the crystal may be unstable against one.", "The values with spin–orbit coupling rest on a further run, with no atom moved. All the others leave it out.", "The hull is built from a list of measured and predicted phases of these elements, in the same method. Most of those were relaxed by a learned potential and then loosely by DFT, which in a few left the potential's cell as it was.", "In our tests the cohesive energies of 22 transition metals missed by 0.4 eV per atom on average, and a compound carries its elements' errors in proportion.", "A label such as Ir1 counts that element's sites, in the structure's order.", "The formation energy is relative to fcc Pd (ferromagnetic in r²SCAN, unlike the real metal; the moments lower that metal by about 10 meV per Pd atom), fcc Ir and orthorhombic S₈.", "Our list of phases has no other structure of this formula, so none was compared."], "caution": "Some of these results are doubtful; see the notes after them.", "values": {"formation_energy_eV_per_atom": -0.445, "energy_above_hull_meV_per_atom": 49, "cohesive_energy_eV_per_atom": 4.75, "band_gap_eV": 0.5, "gap_is_direct": false, "least_direct_gap_eV": 0.77, "density_g_per_cm3": 8.49, "volume_Å3_per_atom": 17.3, "magnetic_order": "none", "formation_energy_with_spin_orbit_eV_per_atom": -0.444, "band_gap_with_spin_orbit_eV": 0.47, "least_direct_gap_with_spin_orbit_eV": 0.74, "dimensions_of_bonding": 3, "is_polar": false, "nearest_neighbours_Å": {"Pd–S": 2.22, "Ir–S": 2.32}, "neighbours": {"Pd": "5 S (3 at 2.22 to 2.28 and 2 at 2.98 Å)", "Ir1 and Ir2": "6 S at 2.32 to 2.45 Å [IrS₆ octahedron, angles 78 to 104°]", "S1": "4 Ir (1 at 2.40, 2 at 2.41 and 1 at 2.44 Å)", "S2 and S3": "1 Pd at 2.22 to 2.27 Å and 3 Ir at 2.32 to 2.45 Å", "S4": "3 Pd (1 at 2.28 and 2 at 2.98 Å) and 2 Ir at 2.37 Å"}, "shortest_distances_of_other_pairs_Å": {"Pd–Ir": 3.31, "Pd–Pd": 3.59, "Ir–Ir": 3.59}, "lowest_mixture_of_other_formulas": [{"formula": "Ir2S3", "space_group": "Pbcn", "share_of_atoms": 0.714, "formation_energy_eV_per_atom": -0.505, "structure_is_from": "the Materials Project"}, {"formula": "PdS", "space_group": "P4_2/m", "share_of_atoms": 0.286, "formation_energy_eV_per_atom": -0.467, "structure_is_from": "the Materials Project"}], "energy_above_that_mixture_meV_per_atom": 49}, "structure": {"cell": {"a": 11.812, "b": 3.594, "c": 11.411}, "sites": [["Pd", "4c", 0.1221, 0.25, 0.0664], ["Ir", "4c", 0.1049, 0.25, 0.4164], ["Ir", "4c", 0.1576, 0.25, 0.7789], ["S", "4c", 0.0288, 0.25, 0.6112], ["S", "4c", 0.2159, 0.25, 0.2349], ["S", "4c", 0.2747, 0.25, 0.9456], ["S", "4c", 0.4403, 0.25, 0.3678]], "relaxed_in": "r²SCAN", "before_relaxation": {"source": "a calculated one from the Alexandria database", "space_group": "Pnma", "cell": {"a": 11.863, "b": 3.626, "c": 11.493}, "sites": [["Pd", "4c", 0.122, 0.25, 0.0673], ["Ir", "4c", 0.105, 0.25, 0.4162], ["Ir", "4c", 0.1563, 0.25, 0.7781], ["S", "4c", 0.0279, 0.25, 0.6105], ["S", "4c", 0.217, 0.25, 0.2358], ["S", "4c", 0.2745, 0.25, 0.9446], ["S", "4c", 0.4401, 0.25, 0.3669]]}}, "notes_on_the_results": {"notes": ["With a gap as narrow as this crystal's, r²SCAN can put the wrong valley lowest, as it does in Ge.", "Through its 5 S, Pd shares a face with 1 Ir, edges with 2 Pd, and corners with 2 Pd (Pd–S–Pd 74°) and 9 Ir. Through its 6 S, Ir1 shares edges with 6 Ir, and corners with 3 Pd and 3 Ir (Ir–S–Ir 120 to 121°). Through its 6 S, Ir2 shares a face with 1 Pd, edges with 4 Ir, and corners with 6 Pd and 3 Ir (Ir–S–Ir 120 to 121°).", "No moments survive from a start with parallel spins.", "The band gap is indirect, from a point near k = (0, 0.17, 0.41) to a point near k = (0, 0.39, 0). The least direct gap lies at a point near k = (0, 0.36, 0). Here k is in the reciprocal axes of the conventional cell.", "At its size, the gap in r²SCAN is typically 20 to 40% too narrow, by our tests, and can be under half the real one."]}, "run_times": {"relaxation_and_ground_state": ["The learned potential PET-MAD, first guess at the structure, which DFT may not use (28 atoms): 12 s on 4 vCPUs (AMD EPYC).", "r²SCAN single point, 2 runs (28 atoms): 14 s (32 k-points) and 25 s (24 k-points, spin-polarised) on 4 vCPUs (AMD EPYC).", "r²SCAN single point, 2 runs (28 atoms, 96 k-points): 15 s each on 16 vCPUs (AMD EPYC).", "r²SCAN relaxation (28 atoms, 40 k-points, 7 steps): 19 s on 16 vCPUs (AMD EPYC).", "r²SCAN single point with band energies, 3 runs (28 atoms, 48 k-points): from 13 s (bands at 10 k-points) to 31 s (bands at 89 k-points) on 16 vCPUs, summing to 58 s.", "r²SCAN+SOC single point with band energies, 2 runs (28 atoms, 32 k-points, bands at 16 k-points): 32 to 34 s each on 16 vCPUs (AMD EPYC).", "Together these used 50 vCPU-minutes."]}}